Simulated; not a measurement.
{"formula": "Sr3AuSn3", "space_group": "C2/m", "property": "surface energy and work function", "of": {"face": "(0 0 1)", "terminations": ["SrAu, with Sn at 1.11 Å beneath it as cut", "SrSn, with SrSn at 2.35 Å, SrSn at 4.70 Å and SrSn at 7.05 Å beneath it as cut"]}, "method": {"name": "r²SCAN on a slab", "program": "dft", "known_error": "In our r²SCAN tests, work functions were 0.2 eV too low on average and up to 0.7 (37 faces of 16 crystals), and five elements' mean surface energies within 21% of measurement; compounds' are untested."}, "notes": ["The surface stress is rough: in our test on one face of a metal, it went from 0.8 to 1.9 N/m with the mesh and the thickness.", "The cut breaks 10.3 Sr–Sn (3.41 to 3.44 Å), 10.3 Sr–Sr (3.97 to 4.27 Å), 6.9 Sr–Au (3.47 Å) and 3.4 Au–Sn (2.86 Å) bonds per nm², for the two new faces together.", "The slab's two sides differ, so its energy and stress are their means, and any pair of numbers is in the order of the terminations.", "The slab is bare and stoichiometric. A learned potential (PET-OMat) chose its cut and starting positions, from which r²SCAN relaxed it, with its middle held. A reconstruction may have been missed, and no other thickness was tried.", "The values leave out spin–orbit coupling."], "values": {"mean_surface_energy_J_per_m2": 0.57, "work_function_eV": [2.86, 3.23], "mean_tensile_surface_stress_averaged_over_directions_N_per_m": 0.6, "outer_atoms_move_out_from_slab_middle_A": [{"Sr": -0.02, "Au": -0.59}, {"Sr": 0.11, "Sn": 0.02}]}, "structure": {"cell": {"a": 11.806, "b": 4.917, "c": 16.062, "beta": 110.65}, "sites": [["Sr", "4i", 0.0453, 0, 0.3858], ["Sr", "4i", 0.0975, 0, 0.9203], ["Sr", "4i", 0.2477, 0, 0.2343], ["Au", "4i", 0.2437, 0, 0.611], ["Sn", "4i", 0.3652, 0, 0.4614], ["Sn", "4i", 0.3867, 0, 0.9232], ["Sn", "4i", 0.4591, 0, 0.7655]], "relaxed_in": "r²SCAN", "starting_structure": "a calculated one from the Alexandria database", "slab": {"atoms": 14, "thickness_A": 15.0, "surface_cell": {"a": 4.92, "b": 6.39, "gamma": 67.4}}}, "ground_state": {"method": "r²SCAN", "program": "dft", "energy_above_hull_meV_per_atom": 12, "magnetic_order": "none"}, "run_times": {"this_property": ["The learned potential PET-OMat, first guess at the structure, which DFT may not use (14 atoms): 10 s on 4 vCPUs (AMD EPYC).", "The learned potential PET-OMat, screening and relaxations of candidate slabs, 3 runs (at most 112 atoms): from 32 s (1 face) to 5.1 min (16 faces) on 16 vCPUs, summing to 6.3 min.", "r²SCAN relaxation in a fixed cell, 3 runs (cell with vacuum, 6 steps): from 41 s (14 atoms, 64 k-points) to 3.1 min (70 atoms, 12 k-points) on 16 vCPUs (Intel Xeon), summing to 5.3 min.", "r²SCAN single point, 6 runs: from 20 s (14 atoms, 121 k-points, cell with vacuum) to 3.1 min (70 atoms, 20 k-points, cell with vacuum) on 16 vCPUs, summing to 11 min.", "Together these used 6.1 vCPU-hours.", "These runs were for 3 cuts of its faces together."]}}